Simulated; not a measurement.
{"formula": "YAgSiS4", "space_group": "P2_1/m", "property": "orbital make-up of the electronic states", "method": {"name": "r²SCAN, with Löwdin's projections of the states", "program": "our DFT code", "known_error": "In our tests on 61 crystals, our DFT code and VASP agreed within 0.05 eV on a centre and 1 point on a share nine times in ten, but another choice of orbitals often changes a share by 10 to 60% of itself, and typically moves a centre by 0.1 eV, or by 0.3 for an early metal's d and 0.7 for a metal's p."}, "notes": ["Our DFT code projects the states on free atoms' orbitals, made orthogonal by Löwdin's method, and our own script averages over energy, so counts and shares are approximate.", "A shell's centre is the mean energy of the middle 80% of its filled states, over all its element's atoms, and its marks are the means around their 10% and 90% points. Its count includes its share of the bonds, so a formally empty shell has one too.", "Energies are from the valence-band top, and states are counted down to −12 eV, or −17 for Y 4d, Si 3p and S 3p. A shell may have gaps between its marks, so its centre is a mean and needn't be a level. Weight in a distant band can pull a mark far out, and the centre too.", "The shares of the highest filled and the lowest empty state are means over any states that are degenerate with them. Those within 0.3 eV can differ, since a flatter band nearby can outweigh that state.", "The d shell of Y is wide enough to take in part of the neighbours' states, so its weight in the filled states can be too high.", "The remaining notes are on the crystal's structure and ground state.", "r²SCAN puts Cu's and Ag's filled d levels too high, so such a compound's gap is typically 0.6 to 1.1 eV too narrow, and can close."], "caution": "Some of these results are doubtful; see the notes after them.", "structure": {"cell": {"a": 6.409, "b": 6.636, "c": 7.487, "beta": 96.02}, "sites": [["Ag", "2e", 0.1518, 0.25, 0.0191], ["Y", "2e", 0.2245, 0.25, 0.5571], ["Si", "2e", 0.7217, 0.25, 0.6896], ["S", "2e", 0.49, 0.25, 0.8631], ["S", "2e", 0.6001, 0.25, 0.4172], ["S", "4f", 0.06, 0.5043, 0.2685]], "relaxed_in": "r²SCAN", "starting_structure": "a calculated one from the Alexandria database"}, "values": {"filled_shells": {"Ag 4d": {"electrons_per_atom": 9.9, "centre_eV": -2.95, "lower_mark_eV": -4.2, "upper_mark_eV": -1.4}, "Y 4d": {"electrons_per_atom": 1.7, "centre_eV": null, "lower_mark_eV": null, "upper_mark_eV": -1.0}, "Si 3p": {"electrons_per_atom": 2.2, "centre_eV": null, "lower_mark_eV": null, "upper_mark_eV": -2.7}, "S 3p": {"electrons_per_atom": 4.7, "centre_eV": -2.56, "lower_mark_eV": -5.3, "upper_mark_eV": -0.7}}, "shares_within_0.3_eV_of_the_valence_band_top_percent": {"S 3p": 83, "Ag 4d": 12, "Y 4d": 1, "the rest": 3}, "shares_within_0.3_eV_of_the_conduction_band_bottom_percent": {"Y 4d": 42, "S 3p": 9, "Si 3p": 5, "the rest": 44}, "shares_of_the_highest_filled_state_percent": {"S 3p": 75, "Ag 4d": 21, "Y 4d": 2, "the rest": 2}, "shares_of_the_lowest_empty_state_percent": {"Y 4d": 27, "S 3p": 8, "Si 3p": 5, "the rest": 59}}, "ground_state": {"method": "r²SCAN", "program": "our DFT code", "energy_above_hull_meV_per_atom": 56, "magnetic_order": "none"}, "notes_on_the_results": {"notes": ["Part of Y 4d lies far down, among the s bands, which pull its lower mark down to −12.1 eV, and can pull its centre too, which comes out at −3.59 eV, so neither is given as a value.", "Part of Si 3p lies far down, among the s bands, which pull its lower mark down to −12.7 eV, and can pull its centre too, which comes out at −7.08 eV, so neither is given as a value.", "The rest of the states lies in shells that aren't named, such as most elements' outer s, or in no orbital, as between the atoms. At the conduction-band bottom it is so large that the named shells are a poor description. Most metals' empty p shells aren't projected on, so their neighbours' counts and shares take in part of that weight."]}, "run_times": {"this_property": ["Our DFT code, r²SCAN single point with density of states (14 atoms, 4×4×4 k-mesh, 648-point k-mesh for the density of states): 30 s on 16 vCPUs (AMD EPYC)."]}}